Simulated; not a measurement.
{"formula": "Ca3Pt2Ga4", "space_group": "C2/m", "property": "relaxed structure and formation energy", "method": {"name": "r²SCAN", "program": "our DFT code", "known_error": "On alloys and other crystals with few anions or none in our tests, it missed measured formation enthalpies by 0.05 eV per atom and volumes by 1.5% on average. Its competing phases and elements may have used any of our builds. Put on one zero, their energies agreed within 0.13 meV per atom in nine of ten, but about one magnetic run in fifty ended in another state."}, "notes": ["A learned potential took the relaxation's first steps, and DFT finished it. No distortion of lower symmetry was looked for, except any that an order of spins or orbitals brings, so the crystal may be unstable against one.", "The values with spin–orbit coupling rest on a further run, with no atom moved. All the others leave it out. In our tests on six compounds, our DFT code and VASP differed by 0.01 eV per atom on average in the coupling's effect on the formation energy.", "The hull is built from a list of measured and predicted phases of these elements, in the same method. Most of those were relaxed by a learned potential and then loosely by DFT, which in a few left the potential's cell as it was.", "In our tests the cohesive energies of 22 transition metals missed by 0.4 eV per atom on average, and a compound carries its elements' errors in proportion.", "The states at the Fermi level are averaged over about 0.1 eV.", "A label such as Ca1 counts that element's sites, in the structure's order.", "The formation energy is relative to fcc Ca, fcc Pt and α-Ga.", "Our list of phases has no other structure of this formula, so none was compared."], "values": {"formation_energy_eV_per_atom": -0.821, "energy_above_hull_meV_per_atom": 38, "cohesive_energy_eV_per_atom": 4.04, "band_gap_eV": 0.0, "states_at_fermi_level_per_eV_per_atom": 0.49, "unenhanced_sommerfeld_coefficient_mJ_per_K2_per_mol_of_atoms": 1.17, "density_g_per_cm3": 6.81, "volume_Å3_per_atom": 21.38, "magnetic_order": "none", "formation_energy_with_spin_orbit_eV_per_atom": -0.809, "band_gap_with_spin_orbit_eV": 0.0, "states_at_fermi_level_with_spin_orbit_per_eV_per_atom": 0.49, "dimensions_of_bonding": 3, "is_polar": false, "nearest_neighbours_Å": {"Pt–Ga": 2.49, "Ca–Pt": 3.09, "Ca–Ga": 3.1}, "neighbours": {"Ca1": "8 Ga (4 at 3.15, 2 at 3.19 and 2 at 3.58 Å) and 4 Pt at 3.43 Å", "Ca2": "3 Pt (1 at 3.09 and 2 at 3.16 Å), 8 Ga at 3.10 to 3.31 Å and 1 Ca at 3.49 Å", "Pt": "4 Ga (3 at 2.49 and 1 at 2.66 Å) and 5 Ca (1 at 3.09, 2 at 3.16 and 2 at 3.43 Å)", "Ga1": "3 Pt (2 at 2.49 and 1 at 2.66 Å), 6 Ca at 3.15 to 3.58 Å and 3 Ga (2 at 3.31 and 1 at 3.38 Å)", "Ga2": "1 Pt at 2.49 Å, 2 Ga at 2.53 Å and 6 Ca at 3.10 to 3.19 Å"}, "shortest_distances_of_other_pairs_Å": {"Pt–Pt": 3.94}, "lowest_mixture_of_other_formulas": [{"formula": "CaPtGa", "space_group": "Pnma", "share_of_atoms": 0.667, "formation_energy_eV_per_atom": -0.989, "structure_is_from": "the Materials Project"}, {"formula": "CaGa2", "space_group": "P6_3/mmc", "share_of_atoms": 0.333, "formation_energy_eV_per_atom": -0.601, "structure_is_from": "the Materials Project"}], "energy_above_that_mixture_meV_per_atom": 38}, "structure": {"cell": {"a": 10.83, "b": 4.263, "c": 8.869, "beta": 109.95}, "sites": [["Ca", "2a", 0, 0, 0], ["Ca", "4i", 0.378, 0, 0.3106], ["Pt", "4i", 0.3381, 0, 0.6939], ["Ga", "4i", 0.1266, 0, 0.4297], ["Ga", "4i", 0.2736, 0, 0.9376]], "relaxed_in": "r²SCAN", "before_relaxation": {"source": "a calculated one from the Alexandria database", "space_group": "C2/m", "cell": {"a": 10.779, "b": 4.344, "c": 8.933, "beta": 111.8}, "sites": [["Ca", "2a", 0, 0, 0], ["Ca", "4i", 0.37, 0, 0.3142], ["Pt", "4i", 0.3468, 0, 0.6986], ["Ga", "4i", 0.1187, 0, 0.4267], ["Ga", "4i", 0.2769, 0, 0.9389]]}}, "notes_on_the_results": {"notes": ["No moments survive from a start with parallel spins."]}, "run_times": {"relaxation_and_ground_state": ["The learned potential PET-MAD, first guess at the structure, which DFT may not use (9 atoms): 12 s on 4 vCPUs (AMD EPYC).", "Our DFT code, r²SCAN single point, 2 runs (9 atoms): 15 s (60 k-points, spin-polarised) and 16 s (180 k-points, light settings) on 4 vCPUs (AMD EPYC).", "Our DFT code, r²SCAN single point, 2 runs (9 atoms): 9 s (180 k-points, spin-polarised, light settings) and 13 s (480 k-points) on 16 vCPUs (AMD EPYC).", "Our DFT code, r²SCAN relaxation (9 atoms, 240 k-points, 6 steps): 16 s on 16 vCPUs (AMD EPYC).", "Our DFT code, r²SCAN single point with band energies (9 atoms, 240 k-points, bands at 314 k-points): 20 s on 16 vCPUs (AMD EPYC).", "Our DFT code, r²SCAN single point with density of states (9 atoms, 98 k-points, 784-point k-mesh for the density of states): 15 s on 16 vCPUs (AMD EPYC).", "Our DFT code, r²SCAN+SOC single point with density of states (9 atoms, 98 k-points, 784-point k-mesh for the density of states): 34 s on 16 vCPUs (AMD EPYC).", "Together these used 31 vCPU-minutes."]}}